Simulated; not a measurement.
{"formula": "Sc2ZrAuN", "space_group": "P4/mmm", "property": "relaxed structure and formation energy", "method": {"name": "r²SCAN", "program": "our DFT code", "known_error": "On compounds other than oxides and halides in our tests, it missed measured formation enthalpies by 0.06 eV per atom and volumes by 1.6% on average. Its competing phases and elements may have used any of our builds. Put on one zero, their energies agreed within 0.13 meV per atom in nine of ten, but about one magnetic run in fifty ended in another state."}, "notes": ["A learned potential took the relaxation's first steps, and DFT finished it. No distortion of lower symmetry was looked for, except any that an order of spins or orbitals brings, so the crystal may be unstable against one.", "The values with spin–orbit coupling rest on a further run, with no atom moved. All the others leave it out. In our tests on six compounds, our DFT code and VASP differed by 0.01 eV per atom on average in the coupling's effect on the formation energy.", "The hull is built from a list of measured and predicted phases of these elements, in the same method. Most of those were relaxed by a learned potential and then loosely by DFT, which in a few left the potential's cell as it was.", "In our tests the cohesive energies of 22 transition metals missed by 0.4 eV per atom on average, and a compound carries its elements' errors in proportion.", "The states at the Fermi level are averaged over about 0.1 eV.", "The formation energy is relative to hcp Sc (ferromagnetic in r²SCAN, unlike the real metal; the moments lower that metal by about 40 meV per Sc atom), ω-Zr (lower in r²SCAN than its usual form), fcc Au and N₂ molecules.", "Our list of phases has no other structure of this formula, so none was compared."], "values": {"formation_energy_eV_per_atom": -1.239, "energy_above_hull_meV_per_atom": 33, "cohesive_energy_eV_per_atom": 5.63, "band_gap_eV": 0.0, "states_at_fermi_level_per_eV_per_atom": 0.59, "unenhanced_sommerfeld_coefficient_mJ_per_K2_per_mol_of_atoms": 1.39, "density_g_per_cm3": 7.66, "volume_Å3_per_atom": 17.0, "magnetic_order": "none", "formation_energy_with_spin_orbit_eV_per_atom": -1.261, "band_gap_with_spin_orbit_eV": 0.0, "states_at_fermi_level_with_spin_orbit_per_eV_per_atom": 0.56, "dimensions_of_bonding": 3, "is_polar": false, "nearest_neighbours_Å": {"Sc–N": 2.18, "Zr–N": 2.23, "Zr–Au": 3.09}, "neighbours": {"Sc": "2 N at 2.18 Å (180° apart), 4 Sc at 3.09 Å, 4 Zr at 3.12 Å and 4 Au at 3.12 Å", "Zr": "2 N at 2.23 Å (180° apart), 4 Au at 3.09 Å and 8 Sc at 3.12 Å", "Au": "4 Zr at 3.09 Å and 8 Sc at 3.12 Å [cuboctahedron]", "N": "4 Sc at 2.18 Å and 2 Zr at 2.23 Å [NSc₄Zr₂ octahedron]"}, "lowest_mixture_of_other_formulas": [{"formula": "Sc3AuN", "space_group": "Imma", "share_of_atoms": 0.667, "formation_energy_eV_per_atom": -1.332, "structure_is_from": "OQMD"}, {"formula": "Zr3AuN", "space_group": "Cmcm", "share_of_atoms": 0.333, "formation_energy_eV_per_atom": -1.151, "structure_is_from": "Alexandria"}], "energy_above_that_mixture_meV_per_atom": 33}, "structure": {"cell": {"a": 4.366, "c": 4.458}, "sites": [["Sc", "2e", 0, 0.5, 0.5], ["Zr", "1a", 0, 0, 0], ["Au", "1c", 0.5, 0.5, 0], ["N", "1b", 0, 0, 0.5]], "relaxed_in": "r²SCAN", "before_relaxation": {"source": "a calculated one from the Alexandria database", "space_group": "P4/mmm", "cell": {"a": 4.394, "c": 4.483}, "sites": [["Sc", "2e", 0, 0.5, 0.5], ["Zr", "1a", 0, 0, 0], ["Au", "1c", 0.5, 0.5, 0], ["N", "1b", 0, 0, 0.5]]}}, "notes_on_the_results": {"notes": ["No lower state came from starting with parallel or opposed spins."]}, "run_times": {"relaxation_and_ground_state": ["The learned potential PET-MAD, first guess at the structure, which DFT may not use (5 atoms): 12 s on 4 vCPUs (Intel Xeon).", "Our DFT code, r²SCAN single point, 14 runs: from 5 s (5 atoms, 360 k-points, light settings) to 19 s (10 atoms, 192 k-points, spin-polarised, light settings) on 4 vCPUs (AMD EPYC), summing to 2.3 min.", "Our DFT code, r²SCAN relaxation (5 atoms, 432 k-points, 5 steps): 11 s on 4 vCPUs (AMD EPYC).", "Our DFT code, r²SCAN single point with band energies (5 atoms, 500 k-points, bands at 249 k-points): 14 s on 4 vCPUs (AMD EPYC).", "Our DFT code, r²SCAN single point with density of states (5 atoms, 250 k-points, 2,000-point k-mesh for the density of states): 12 s on 4 vCPUs (AMD EPYC).", "Our DFT code, r²SCAN+SOC single point with density of states (5 atoms, 250 k-points, 2,000-point k-mesh for the density of states): 10 s on 16 vCPUs (AMD EPYC).", "Together these used 15 vCPU-minutes."]}}